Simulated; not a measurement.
{"material": "amorphous La₁O₀.₉₁N₀.₃₉ on SiGe", "family": "amorphous insulators on silicon, germanium and other cubic channels", "design": {"channel": "SiGe", "host": "La", "guest": null, "share": 0.4, "nitrogen": 0.3}, "what": "one periodic stack of partly crystallised La₁O₀.₉₁N₀.₃₉ and SiGe(001), with two interfaces", "formula": "La47Ge44N23O52Si44", "method": "A stack is periodic, with two abrupt interfaces on SiGe(001), and has no native oxide, interlayer, hydrogen or fixed charge. The insulator has just enough extra anions to take the electrons of the faces' cut bonds. The channel is an unstrained, ordered cell of eight atoms, and not a random alloy. The insulator was melted and quenched between the faces by the learned potential PET-MAD, with every mass set to 25 u, under restraints that keep the channel whole, its back bonds free of anions, the anions apart and the film unpolarised. Then r²SCAN relaxed it for up to about eight steps at one k-point, with the channel's inner planes held, and lined up the two sides by the potentials at their atoms. The insulator's edges are medians over 6 cells of the glass alone, which PET-MAD quenched and r²SCAN relaxed. They are from PBE0 with 1/ε∞ of exact exchange, in one snapshot of PET-MAD's zero-point and 300 K vibrations. The channel's edges are HSE06's at r²SCAN's lattice, with the valence edge raised as spin–orbit coupling raises r²SCAN's. The code is our DFT code, but for the channel's lattice and spin–orbit shift and the glass's ε∞, which are VASP's.", "check_against_measurements": {"summary": "This method failed its check, against internal photoemission from one group on 12 channels and photoemission from seven groups on silicon. Between channels, a change in the insulator's conduction edge over the channel's valence edge was 0.68 eV off (root mean square), where 0.5 was allowed and predicting no change gives 0.70. A change of insulator was 0.69 eV off for electrons, against 0.64, and 0.87 for holes, against 0.92. Without silica, both were about twice as far off as predicting no change. Against internal photoemission, the conduction edges of insulators other than silica lay 0.5 eV too low on silicon, on average, and 0.5 eV too high on germanium. Barriers for holes were 0.7 eV too high on average, and Al₂O₃'s and HfO₂'s on silicon 0.9 to 2.3 eV too high. Nine of the alloy channels weren't compared, SiGe among them. The channel's gap, which the barrier for electrons subtracts, is unchecked, as are the density, the permittivity and the bonds.", "properties": {}}, "caveats": ["The potential feels no long-range field, and it sets where the ions near the interface end up, and so the interface's dipole. Melting eight pairs again in r²SCAN moved their mean barriers by up to 0.7 eV, and the standard errors leave that out.", "A stack has a gap if r²SCAN gives it over 0.3 eV at its one k-point. The others are averaged in, and the mean is unsound if they are the majority.", "By our own rule, a cell is partly crystallised if its cations' strongest Bragg peak is over half a perfect crystal's. Glassy ones have 0.15 to 0.4 of it, and some lie between.", "The hybrid's gaps of these glasses can miss those of real films by about 2 eV either way. Silica's is 9.9 eV against a measured 8.9 (Afanas'ev and Stesmans, 2000)."], "this_stack": {"electron_barrier_ev": null, "hole_barrier_ev": null, "r2scan_gap_at_one_k_point_ev": 0.044}, "mean_of_all_stacks": {"electron_barrier_ev": null, "hole_barrier_ev": null, "percent_with_a_gap": 40.0}, "partly_crystallised": true, "strongest_bragg_peak_of_the_cations": 0.689, "mean_atom_of_the_channel_faces": {"bonds_to_insulator_anions": 1.875, "bonds_to_insulator_cations": 0.0, "bonds_along_the_face": 0.0, "share_with_under_four_bonds": 0.125}, "largest_force_left_ev_angstrom": 0.217, "quench_ps": 13.8, "structure_from_learned_potential": {"lattice_angstrom": [[11.106, 0.0, 0.0], [0.0, 11.106, 0.0], [0.0, 0.0, 34.277]], "sites_fractional": [["Si", 0.0503, 0.0193, 0.4065], ["Ge", 0.2485, 0.2523, 0.408], ["Si", 0.0097, 0.5179, 0.3942], ["Ge", 0.2446, 0.7221, 0.4019], ["Si", 0.5384, 0.0329, 0.4068], ["Ge", 0.752, 0.2381, 0.4105], ["Si", 0.5407, 0.5162, 0.4082], ["Ge", 0.7432, 0.7514, 0.4053], ["Si", 0.1233, 0.3659, 0.3628], ["Ge", 0.39, 0.1376, 0.3664], ["Si", 0.1396, 0.8793, 0.3635], ["Ge", 0.3953, 0.6139, 0.3644], ["Si", 0.6347, 0.3701, 0.3663], ["Ge", 0.8893, 0.1214, 0.368], ["Si", 0.6251, 0.8855, 0.3643], ["Ge", 0.8719, 0.6352, 0.3593], ["Si", 0.0005, 0.2459, 0.3237], ["Ge", 0.2598, 0.0092, 0.3246], ["Si", 0.008, 0.7581, 0.3234], ["Ge", 0.2502, 0.4992, 0.3244], ["Si", 0.5085, 0.2569, 0.3241], ["Ge", 0.7551, 0.0037, 0.3248], ["Si", 0.5057, 0.7533, 0.3247], ["Ge", 0.7458, 0.4997, 0.3234], ["Si", 0.1223, 0.125, 0.2835], ["Ge", 0.3778, 0.375, 0.2835], ["Si", 0.1223, 0.625, 0.2835], ["Ge", 0.3778, 0.875, 0.2835], ["Si", 0.6223, 0.125, 0.2835], ["Ge", 0.8778, 0.375, 0.2835], ["Si", 0.6223, 0.625, 0.2835], ["Ge", 0.8778, 0.875, 0.2835], ["Si", 0.0027, 0.0, 0.243], ["Ge", 0.2472, 0.25, 0.243], ["Si", 0.0027, 0.5, 0.243], ["Ge", 0.2472, 0.75, 0.243], ["Si", 0.5027, 0.0, 0.243], ["Ge", 0.7472, 0.25, 0.243], ["Si", 0.5027, 0.5, 0.243], ["Ge", 0.7472, 0.75, 0.243], ["Si", 0.1223, 0.375, 0.2025], ["Ge", 0.3778, 0.125, 0.2025], ["Si", 0.1223, 0.875, 0.2025], ["Ge", 0.3778, 0.625, 0.2025], ["Si", 0.6223, 0.375, 0.2025], ["Ge", 0.8778, 0.125, 0.2025], ["Si", 0.6223, 0.875, 0.2025], ["Ge", 0.8778, 0.625, 0.2025], ["Si", 0.0027, 0.25, 0.162], ["Ge", 0.2472, 0.0, 0.162], ["Si", 0.0027, 0.75, 0.162], ["Ge", 0.2472, 0.5, 0.162], ["Si", 0.5027, 0.25, 0.162], ["Ge", 0.7472, 0.0, 0.162], ["Si", 0.5027, 0.75, 0.162], ["Ge", 0.7472, 0.5, 0.162], ["Si", 0.1223, 0.125, 0.1215], ["Ge", 0.3778, 0.375, 0.1215], ["Si", 0.1223, 0.625, 0.1215], ["Ge", 0.3778, 0.875, 0.1215], ["Si", 0.6223, 0.125, 0.1215], ["Ge", 0.8778, 0.375, 0.1215], ["Si", 0.6223, 0.625, 0.1215], ["Ge", 0.8778, 0.875, 0.1215], ["Si", 0.0001, 0.0031, 0.0807], ["Ge", 0.2439, 0.2508, 0.0804], ["Si", 0.9999, 0.5003, 0.0796], ["Ge", 0.2448, 0.7515, 0.0802], ["Si", 0.4983, 0.0005, 0.08], ["Ge", 0.7435, 0.2528, 0.0801], ["Si", 0.5026, 0.4976, 0.0812], ["Ge", 0.7452, 0.75, 0.0798], ["Si", 0.1111, 0.3684, 0.0387], ["Ge", 0.3695, 0.1227, 0.0393], ["Si", 0.1148, 0.8749, 0.0402], ["Ge", 0.3738, 0.6185, 0.0419], ["Si", 0.6085, 0.3664, 0.0386], ["Ge", 0.8754, 0.1312, 0.04], ["Si", 0.6087, 0.8674, 0.039], ["Ge", 0.877, 0.627, 0.0376], ["Si", 0.0131, 0.227, 0.9953], ["Ge", 0.2133, 0.0228, 0.9991], ["Si", 0.9775, 0.7812, 0.9969], ["Ge", 0.2622, 0.4748, 0.0013], ["Si", 0.4621, 0.2651, 0.997], ["Ge", 0.7574, 0.9838, 0.004], ["Si", 0.5103, 0.7148, 0.9992], ["Ge", 0.7172, 0.5138, 0.0003], ["O", 0.1207, 0.4856, 0.6293], ["O", 0.7751, 0.9423, 0.5335], ["O", 0.5898, 0.9108, 0.6221], ["La", 0.8229, 0.2367, 0.6828], ["La", 0.8323, 0.1856, 0.8341], ["La", 0.9605, 0.1717, 0.5749], ["N", 0.4036, 0.2966, 0.6606], ["N", 0.8864, 0.3821, 0.7264], ["La", 0.4369, 0.0284, 0.6612], ["O", 0.8884, 0.7615, 0.6385], ["N", 0.98, 0.0936, 0.8778], ["O", 0.3164, 0.3367, 0.881], ["La", 0.2187, 0.9432, 0.582], ["La", 0.0495, 0.3472, 0.763], ["N", 0.2381, 0.7285, 0.5918], ["N", 0.7605, 0.3983, 0.6445], ["N", 0.5053, 0.7949, 0.5267], ["La", 0.3804, 0.767, 0.8376], ["La", 0.9066, 0.9262, 0.9223], ["N", 0.8655, 0.8765, 0.9876], ["O", 0.4701, 0.2327, 0.8018], ["La", 0.7166, 0.2467, 0.9349], ["O", 0.52, 0.1915, 0.9592], ["N", 0.0286, 0.7442, 0.9515], ["La", 0.177, 0.2956, 0.6472], ["O", 0.1647, 0.2227, 0.5763], ["O", 0.8266, 0.0003, 0.6941], ["La", 0.6692, 0.9093, 0.8514], ["La", 0.8175, 0.0112, 0.4738], ["La", 0.8818, 0.9637, 0.7604], ["O", 0.6344, 0.6296, 0.4169], ["O", 0.1409, 0.125, 0.4233], ["O", 0.7683, 0.4665, 0.9527], ["La", 0.9854, 0.5195, 0.9537], ["N", 0.0076, 0.9648, 0.5889], ["O", 0.3188, 0.5314, 0.5395], ["La", 0.1166, 0.5269, 0.5607], ["La", 0.3577, 0.8647, 0.4845], ["La", 0.5622, 0.4712, 0.6639], ["N", 0.1081, 0.1249, 0.975], ["O", 0.1722, 0.7819, 0.8692], ["O", 0.9899, 0.1798, 0.6473], ["La", 0.8977, 0.5557, 0.6693], ["La", 0.4361, 0.6613, 0.5764], ["La", 0.0104, 0.7237, 0.4613], ["N", 0.4862, 0.6093, 0.8677], ["N", 0.1694, 0.8624, 0.6975], ["N", 0.7316, 0.0333, 0.7996], ["O", 0.0027, 0.6766, 0.5245], ["La", 0.3932, 0.3117, 0.7289], ["N", 0.7156, 0.641, 0.7042], ["N", 0.2412, 0.7126, 0.4545], ["O", 0.2959, 0.9531, 0.7883], ["La", 0.4104, 0.4731, 0.9177], ["La", 0.1218, 0.9914, 0.8342], ["O", 0.4404, 0.7681, 0.9614], ["O", 0.0113, 0.8302, 0.7957], ["La", 0.1996, 0.0453, 0.7365], ["O", 0.5476, 0.8254, 0.8002], ["N", 0.6028, 0.2219, 0.5499], ["O", 0.7277, 0.6418, 0.5569], ["O", 0.1125, 0.6229, 0.3961], ["La", 0.1855, 0.1887, 0.5001], ["La", 0.1378, 0.2114, 0.9094], ["O", 0.6879, 0.1291, 0.8784], ["La", 0.653, 0.6547, 0.4944], ["La", 0.5058, 0.4528, 0.8154], ["La", 0.2301, 0.7635, 0.936], ["La", 0.4197, 0.2802, 0.5773], ["O", 0.2553, 0.0951, 0.8722], ["O", 0.0744, 0.6022, 0.7055], ["O", 0.7148, 0.44, 0.5012], ["O", 0.2403, 0.9981, 0.5174], ["O", 0.4013, 0.0667, 0.5948], ["O", 0.3994, 0.1081, 0.7244], ["La", 0.4964, 0.6947, 0.7361], ["La", 0.7035, 0.5587, 0.8862], ["O", 0.4242, 0.6393, 0.6737], ["La", 0.7048, 0.832, 0.6714], ["O", 0.7187, 0.0285, 0.9532], ["O", 0.5336, 0.4759, 0.7452], ["O", 0.282, 0.9618, 0.9553], ["O", 0.3703, 0.285, 0.5073], ["La", 0.2968, 0.4907, 0.4749], ["N", 0.4928, 0.4693, 0.4514], ["N", 0.6447, 0.118, 0.4304], ["O", 0.5415, 0.8983, 0.7129], ["O", 0.3349, 0.6515, 0.7807], ["O", 0.1213, 0.4004, 0.4991], ["O", 0.5877, 0.3678, 0.8966], ["O", 0.9559, 0.1655, 0.5038], ["O", 0.6051, 0.6176, 0.9799], ["La", 0.5694, 0.2871, 0.4834], ["O", 0.2142, 0.547, 0.9544], ["O", 0.4578, 0.9591, 0.4373], ["N", 0.0112, 0.1233, 0.7806], ["O", 0.5235, 0.4705, 0.5972], ["O", 0.9571, 0.2964, 0.9566], ["La", 0.5813, 0.9879, 0.561], ["O", 0.9291, 0.3869, 0.5565], ["La", 0.0016, 0.9497, 0.6557], ["La", 0.1387, 0.7071, 0.7563], ["La", 0.7886, 0.5356, 0.763], ["La", 0.9928, 0.673, 0.8485], ["O", 0.0089, 0.5565, 0.791], ["La", 0.4957, 0.9738, 0.9497], ["La", 0.8817, 0.7916, 0.5683], ["O", 0.9396, 0.5248, 0.8914], ["O", 0.0016, 0.9445, 0.444], ["La", 0.5157, 0.0158, 0.771], ["O", 0.8222, 0.7834, 0.8765], ["O", 0.1873, 0.2751, 0.7193], ["O", 0.4871, 0.9467, 0.8841], ["La", 0.723, 0.4272, 0.5725], ["La", 0.9131, 0.3719, 0.488], ["N", 0.791, 0.7889, 0.4544], ["La", 0.2221, 0.6725, 0.6569], ["La", 0.4467, 0.1791, 0.866], ["N", 0.708, 0.4826, 0.8233], ["N", 0.3648, 0.3665, 0.9796], ["O", 0.9583, 0.5145, 0.4385], ["N", 0.23, 0.9505, 0.6699]]}, "structure_after_r2scan": {"lattice_angstrom": [[11.106, 0.0, 0.0], [0.0, 11.106, 0.0], [0.0, 0.0, 34.277]], "sites_fractional": [["Si", 0.0469, 0.0171, 0.406], ["Ge", 0.2485, 0.2548, 0.4068], ["Si", 0.0121, 0.5183, 0.3949], ["Ge", 0.2428, 0.721, 0.4032], ["Si", 0.5389, 0.0355, 0.4081], ["Ge", 0.7553, 0.2416, 0.4117], ["Si", 0.5385, 0.5182, 0.4103], ["Ge", 0.7423, 0.7499, 0.4072], ["Si", 0.1225, 0.366, 0.3618], ["Ge", 0.3896, 0.1368, 0.3659], ["Si", 0.1386, 0.8777, 0.3631], ["Ge", 0.395, 0.6145, 0.3646], ["Si", 0.6336, 0.3709, 0.3671], ["Ge", 0.8875, 0.1219, 0.3674], ["Si", 0.6245, 0.8843, 0.3655], ["Ge", 0.87, 0.6342, 0.3602], ["Si", 0.9999, 0.246, 0.3234], ["Ge", 0.2594, 0.0085, 0.3246], ["Si", 0.0063, 0.7563, 0.3239], ["Ge", 0.2499, 0.4998, 0.3246], ["Si", 0.5084, 0.2577, 0.3243], ["Ge", 0.7536, 0.0024, 0.3252], ["Si", 0.5061, 0.7536, 0.325], ["Ge", 0.7441, 0.4991, 0.3237], ["Si", 0.1223, 0.125, 0.2835], ["Ge", 0.3778, 0.375, 0.2835], ["Si", 0.1223, 0.625, 0.2835], ["Ge", 0.3778, 0.875, 0.2835], ["Si", 0.6223, 0.125, 0.2835], ["Ge", 0.8778, 0.375, 0.2835], ["Si", 0.6223, 0.625, 0.2835], ["Ge", 0.8778, 0.875, 0.2835], ["Si", 0.0027, 0.0, 0.243], ["Ge", 0.2472, 0.25, 0.243], ["Si", 0.0027, 0.5, 0.243], ["Ge", 0.2472, 0.75, 0.243], ["Si", 0.5027, 0.0, 0.243], ["Ge", 0.7472, 0.25, 0.243], ["Si", 0.5027, 0.5, 0.243], ["Ge", 0.7472, 0.75, 0.243], ["Si", 0.1223, 0.375, 0.2025], ["Ge", 0.3778, 0.125, 0.2025], ["Si", 0.1223, 0.875, 0.2025], ["Ge", 0.3778, 0.625, 0.2025], ["Si", 0.6223, 0.375, 0.2025], ["Ge", 0.8778, 0.125, 0.2025], ["Si", 0.6223, 0.875, 0.2025], ["Ge", 0.8778, 0.625, 0.2025], ["Si", 0.0027, 0.25, 0.162], ["Ge", 0.2472, 0.0, 0.162], ["Si", 0.0027, 0.75, 0.162], ["Ge", 0.2472, 0.5, 0.162], ["Si", 0.5027, 0.25, 0.162], ["Ge", 0.7472, 0.0, 0.162], ["Si", 0.5027, 0.75, 0.162], ["Ge", 0.7472, 0.5, 0.162], ["Si", 0.1223, 0.125, 0.1215], ["Ge", 0.3778, 0.375, 0.1215], ["Si", 0.1223, 0.625, 0.1215], ["Ge", 0.3778, 0.875, 0.1215], ["Si", 0.6223, 0.125, 0.1215], ["Ge", 0.8778, 0.375, 0.1215], ["Si", 0.6223, 0.625, 0.1215], ["Ge", 0.8778, 0.875, 0.1215], ["Si", 0.9986, 0.0034, 0.0815], ["Ge", 0.2449, 0.2503, 0.0814], ["Si", 0.9998, 0.5, 0.0805], ["Ge", 0.2452, 0.7517, 0.0811], ["Si", 0.4978, 0.0004, 0.0811], ["Ge", 0.7437, 0.2534, 0.0811], ["Si", 0.5002, 0.4995, 0.0819], ["Ge", 0.7463, 0.7494, 0.0805], ["Si", 0.1113, 0.3668, 0.0403], ["Ge", 0.3699, 0.1213, 0.0409], ["Si", 0.114, 0.8731, 0.0419], ["Ge", 0.3714, 0.6198, 0.0421], ["Si", 0.6074, 0.3659, 0.0404], ["Ge", 0.8732, 0.131, 0.0409], ["Si", 0.6093, 0.8687, 0.0408], ["Ge", 0.8775, 0.6246, 0.0389], ["Si", 0.0136, 0.2248, 0.9975], ["Ge", 0.2141, 0.0199, 0.0018], ["Si", 0.9767, 0.7783, 0.9992], ["Ge", 0.2628, 0.4707, 0.0031], ["Si", 0.4641, 0.2632, 0.9995], ["Ge", 0.758, 0.9812, 0.0055], ["Si", 0.5118, 0.7179, 0.0014], ["Ge", 0.7177, 0.5113, 0.003], ["O", 0.1036, 0.4963, 0.632], ["O", 0.7743, 0.9397, 0.5355], ["O", 0.603, 0.9489, 0.6262], ["La", 0.8194, 0.2358, 0.6819], ["La", 0.8524, 0.1854, 0.8334], ["La", 0.9738, 0.1757, 0.5756], ["N", 0.403, 0.3004, 0.6641], ["N", 0.8786, 0.3763, 0.7276], ["La", 0.4357, 0.0372, 0.6617], ["O", 0.8979, 0.7628, 0.642], ["N", 0.9878, 0.0914, 0.881], ["O", 0.3146, 0.3357, 0.883], ["La", 0.2243, 0.9344, 0.5814], ["La", 0.0508, 0.3723, 0.7604], ["N", 0.2437, 0.7283, 0.5948], ["N", 0.7621, 0.4044, 0.6455], ["N", 0.4967, 0.7931, 0.528], ["La", 0.3874, 0.7756, 0.8396], ["La", 0.9102, 0.9297, 0.9246], ["N", 0.8668, 0.8748, 0.9898], ["O", 0.4699, 0.2407, 0.8027], ["La", 0.7182, 0.2465, 0.934], ["O", 0.5257, 0.1907, 0.9625], ["N", 0.0309, 0.7406, 0.9542], ["La", 0.1757, 0.3069, 0.651], ["O", 0.167, 0.2566, 0.5825], ["O", 0.8363, 0.0033, 0.6955], ["La", 0.6803, 0.9167, 0.8517], ["La", 0.8167, 0.0109, 0.4756], ["La", 0.8954, 0.9627, 0.7618], ["O", 0.6325, 0.6303, 0.4188], ["O", 0.1399, 0.123, 0.4213], ["O", 0.7649, 0.4642, 0.9554], ["La", 0.9825, 0.5171, 0.9539], ["N", 0.0135, 0.9669, 0.5922], ["O", 0.3133, 0.512, 0.5424], ["La", 0.109, 0.508, 0.5623], ["La", 0.3555, 0.863, 0.4841], ["La", 0.5581, 0.471, 0.6628], ["N", 0.1103, 0.1234, 0.9782], ["O", 0.176, 0.7811, 0.8723], ["O", 0.9954, 0.1814, 0.6496], ["La", 0.9023, 0.553, 0.6701], ["La", 0.4302, 0.6522, 0.5752], ["La", 0.0097, 0.7225, 0.4632], ["N", 0.4808, 0.6137, 0.8724], ["N", 0.1792, 0.856, 0.704], ["N", 0.7459, 0.0383, 0.7997], ["O", 0.0008, 0.6741, 0.5266], ["La", 0.3958, 0.3163, 0.7315], ["N", 0.7085, 0.6535, 0.7069], ["N", 0.2361, 0.7078, 0.4557], ["O", 0.3098, 0.9642, 0.7928], ["La", 0.4099, 0.4704, 0.9196], ["La", 0.1308, 0.9882, 0.8378], ["O", 0.4474, 0.7692, 0.9624], ["O", 0.0195, 0.8264, 0.7985], ["La", 0.2072, 0.0505, 0.7412], ["O", 0.5547, 0.8311, 0.8019], ["N", 0.5952, 0.2197, 0.5486], ["O", 0.7258, 0.6424, 0.5612], ["O", 0.1136, 0.6237, 0.3944], ["La", 0.1808, 0.1798, 0.4929], ["La", 0.146, 0.2105, 0.9118], ["O", 0.6956, 0.1308, 0.8788], ["La", 0.654, 0.6587, 0.4976], ["La", 0.4947, 0.4677, 0.8174], ["La", 0.2314, 0.7588, 0.938], ["La", 0.4064, 0.2854, 0.5747], ["O", 0.2652, 0.0904, 0.8783], ["O", 0.0836, 0.5674, 0.7132], ["O", 0.7116, 0.4434, 0.5025], ["O", 0.2349, 0.9958, 0.5177], ["O", 0.3925, 0.0682, 0.596], ["O", 0.4055, 0.1127, 0.7267], ["La", 0.5019, 0.7006, 0.7355], ["La", 0.698, 0.5692, 0.8875], ["O", 0.4194, 0.6367, 0.6754], ["La", 0.7118, 0.8418, 0.672], ["O", 0.7186, 0.0262, 0.9551], ["O", 0.5431, 0.4788, 0.7477], ["O", 0.2839, 0.9556, 0.959], ["O", 0.3635, 0.2783, 0.5051], ["La", 0.2897, 0.4848, 0.476], ["N", 0.487, 0.4723, 0.4531], ["N", 0.6473, 0.12, 0.4305], ["O", 0.5467, 0.9045, 0.7136], ["O", 0.3449, 0.6487, 0.7846], ["O", 0.1159, 0.3871, 0.4996], ["O", 0.5824, 0.3657, 0.8978], ["O", 0.9555, 0.1623, 0.504], ["O", 0.6109, 0.6218, 0.9846], ["La", 0.564, 0.2868, 0.4826], ["O", 0.2119, 0.541, 0.9568], ["O", 0.4564, 0.9734, 0.4407], ["N", 0.0217, 0.1143, 0.7857], ["O", 0.5199, 0.465, 0.5976], ["O", 0.9561, 0.2939, 0.9594], ["La", 0.5797, 0.9981, 0.5619], ["O", 0.9243, 0.3823, 0.5571], ["La", 0.011, 0.9554, 0.6572], ["La", 0.1452, 0.6998, 0.7587], ["La", 0.7619, 0.527, 0.761], ["La", 0.9942, 0.6723, 0.8506], ["O", 0.0234, 0.556, 0.7961], ["La", 0.4955, 0.9752, 0.948], ["La", 0.8839, 0.7915, 0.5708], ["O", 0.9346, 0.5207, 0.8928], ["O", 0.0018, 0.9457, 0.4447], ["La", 0.5264, 0.0192, 0.7715], ["O", 0.8231, 0.7856, 0.8799], ["O", 0.1917, 0.2738, 0.7225], ["O", 0.4941, 0.9471, 0.8834], ["La", 0.7192, 0.4236, 0.5728], ["La", 0.9071, 0.3687, 0.4878], ["N", 0.7913, 0.7872, 0.4563], ["La", 0.2202, 0.674, 0.6585], ["La", 0.452, 0.1841, 0.8653], ["N", 0.694, 0.5072, 0.8252], ["N", 0.3663, 0.3634, 0.982], ["O", 0.9667, 0.5125, 0.4398], ["N", 0.2356, 0.9294, 0.677]]}, "definitions": "The barrier for holes is the channel's valence edge less the insulator's, and that for electrons is the insulator's conduction edge less the channel's. By our own rule, the glass's valence edge passes over one filled level for every 20 anions, which in oxides usually puts it 0.2 to 0.7 eV under the highest, and with nitrogen can put it further. Its conduction edge passes over up to as many empty levels that are spread over fewer than ten atoms.", "notes_on_the_results": {"why_null": "Most of this design's stacks have no gap, so charge can cross their interfaces and pin the line-up. The mean barriers are left null, as are those of each stack with no gap."}, "run_times": ["r²SCAN and HSE06 on the channel's crystal in our DFT code (8 atoms): 40 s on 16 vCPUs (AMD EPYC).", "melt, quench and vibrations of the glass with PET-MAD, 6 runs (92 atoms): 809 to 1,671 s each on 4 vCPUs (AMD EPYC, Intel Xeon).", "r²SCAN relaxation of the glass in our DFT code, 6 runs (92 atoms): 412 to 1,314 s each on 16 vCPUs (AMD EPYC).", "levels of the glass in our DFT code, once with HSE06 and twice with dielectric-dependent PBE0, 6 runs (92 atoms): 327 to 481 s each on 16 vCPUs (AMD EPYC).", "melt and quench of the insulator on the channel with PET-MAD, 10 runs (210 atoms): 487 to 1,163 s each on 16 vCPUs (AMD EPYC, Intel Xeon).", "r²SCAN relaxation of the stack in our DFT code, 10 runs (210 atoms): 398 to 913 s each on 16 vCPUs (AMD EPYC, Intel Xeon)."]}